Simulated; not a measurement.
{"formula": "CaLa2Pd4Sb3", "space_group": "P-4m2", "property": "plasma frequency and Fermi velocity", "method": {"name": "r²SCAN", "program": "The DFT code and BoltzTraP2 26.3.1", "known_error": "In our tests on 28 metals, its plasma frequencies missed the measured ones by 13% in the median and were mostly too high, most of all in the magnets Fe and FeSn, at 1.7 and 2.6 times the measured."}, "notes": ["BoltzTraP2 interpolated the bands from 550 irreducible k-points. The sums over the Fermi surface are at 300 K, without spin–orbit coupling. The plasma frequency is Drude's, unscreened. All electrons are taken to have one mean free path λ, which isn't calculated. Correlations that make electrons heavier are left out."], "structure": {"cell": {"a": 4.546, "c": 11.384}, "sites": [["Ca", "1a", 0, 0, 0], ["La", "2g", 0, 0.5, 0.2839], ["Pd", "1c", 0.5, 0.5, 0.5], ["Pd", "1d", 0, 0, 0.5], ["Pd", "2g", 0, 0.5, 0.8564], ["Sb", "1b", 0.5, 0.5, 0], ["Sb", "2g", 0, 0.5, 0.6292]], "relaxed_in": "r²SCAN", "starting_structure": "a calculated one from the Alexandria database"}, "values": {"plasma_frequency_eV": 2.56, "rms_fermi_velocity_1e5_m_per_s": 4.21, "resistivity_times_mean_free_path_1e-16_ohm_m2": 33.6, "lowest_plasma_frequency_eV": 2.18, "highest_plasma_frequency_eV": 2.73, "resistivity_times_mean_free_path_along_best_axis_1e-16_ohm_m2": 27.8, "resistivity_times_mean_free_path_along_worst_axis_1e-16_ohm_m2": 57.4}, "ground_state": {"method": "r²SCAN", "program": "dft", "energy_above_hull_meV_per_atom": 91, "magnetic_order": "none"}, "notes_on_the_results": {"notes": ["The plasma frequency is 2.73 eV in the ab plane and 2.18 along c, with a root mean square of 2.56. On their own k-mesh, these sums have 0.33 states per eV and atom at the Fermi level.", "The resistivity times λ is 27.8 × 10⁻¹⁶ Ω m² in the ab plane and 57.4 along c, with a harmonic mean of 33.6."]}, "run_times": {"this_property": ["r²SCAN single point with band energies (10 atoms, 196 k-points, bands at 40 k-points): 45 s on 4 vCPUs (Intel Xeon).", "r²SCAN single point with band energies, 6 runs (10 atoms, 196 k-points): from 12 s (bands at 93 k-points) to 61 s (bands at 320 k-points) on 16 vCPUs (Intel Xeon), summing to 3.5 min.", "BoltzTraP2, band interpolation and Boltzmann transport, 4 runs (10 atoms, 5 bands): from 2 s (40 irreducible k-points) to 4 s (550 irreducible k-points) on 4 vCPUs (AMD EPYC), summing to 10 s.", "Together these used 59 vCPU-minutes."]}}